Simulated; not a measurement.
{"material": "amorphous Nb₀.₆Sc₀.₄O₁.₈N₀.₂ on InAs", "family": "amorphous insulators on silicon, germanium and other cubic channels", "design": {"channel": "InAs", "host": "Nb", "guest": "Sc", "share": 0.4, "nitrogen": 0.1}, "what": "one periodic stack of amorphous Nb₀.₆Sc₀.₄O₁.₈N₀.₂ and InAs(001), with two interfaces", "formula": "In48Nb30Sc20As40N12O99", "method": "A stack is periodic, with two abrupt interfaces on InAs(001), and has no native oxide, interlayer, hydrogen or fixed charge. Both of the channel's faces end in In. The insulator has just enough extra anions to take the electrons of the faces' cut bonds. The insulator was melted and quenched between the faces by the learned potential PET-MAD, with every mass set to 25 u, under restraints that keep the channel whole, its back bonds free of anions, the anions apart and the film unpolarised. Then r²SCAN relaxed it for up to about eight steps at one k-point, with the channel's inner planes held, and lined up the two sides by the potentials at their atoms. The insulator's edges are medians over 6 cells of the glass alone, which PET-MAD quenched and r²SCAN relaxed. They are from PBE0 with 1/ε∞ of exact exchange, in one snapshot of PET-MAD's zero-point and 300 K vibrations. The channel's edges are HSE06's at r²SCAN's lattice, with the valence edge raised as spin–orbit coupling raises r²SCAN's. The code is our DFT code, but for the channel's lattice and spin–orbit shift and the glass's ε∞, which are VASP's.", "check_against_measurements": {"summary": "This method failed its check, against internal photoemission from one group on 12 channels and photoemission from seven groups on silicon. Between channels, a change in the insulator's conduction edge over the channel's valence edge was 0.68 eV off (root mean square), where 0.5 was allowed and predicting no change gives 0.70. A change of insulator was 0.69 eV off for electrons, against 0.64, and 0.87 for holes, against 0.92. Without silica, both were about twice as far off as predicting no change. Against internal photoemission, the conduction edges of insulators other than silica lay 0.5 eV too low on silicon, on average, and 0.5 eV too high on germanium. Barriers for holes were 0.7 eV too high on average, and Al₂O₃'s and HfO₂'s on silicon 0.9 to 2.3 eV too high. Nine of the alloy channels weren't compared, SiGe among them. The channel's gap, which the barrier for electrons subtracts, is unchecked, as are the density, the permittivity and the bonds.", "properties": {}}, "caveats": ["The potential feels no long-range field, and it sets where the ions near the interface end up, and so the interface's dipole. Melting eight pairs again in r²SCAN moved their mean barriers by up to 0.7 eV, and the standard errors leave that out.", "A stack has a gap if r²SCAN gives it over 0.3 eV at its one k-point. The others are averaged in, and the mean is unsound if they are the majority.", "By our own rule, a cell is partly crystallised if its cations' strongest Bragg peak is over half a perfect crystal's. Glassy ones have 0.15 to 0.4 of it, and some lie between.", "The hybrid's gaps of these glasses can miss those of real films by about 2 eV either way. Silica's is 9.9 eV against a measured 8.9 (Afanas'ev and Stesmans, 2000)."], "this_stack": {"electron_barrier_ev": 1.948, "hole_barrier_ev": 2.584, "r2scan_gap_at_one_k_point_ev": 1.192}, "mean_of_all_stacks": {"electron_barrier_ev": 2.136, "hole_barrier_ev": 2.397, "percent_with_a_gap": 100.0}, "partly_crystallised": false, "strongest_bragg_peak_of_the_cations": 0.259, "mean_atom_of_the_channel_faces": {"bonds_to_insulator_anions": 2.375, "bonds_to_insulator_cations": 0.0, "bonds_along_the_face": 0.125, "share_with_under_four_bonds": 0.0}, "largest_force_left_ev_angstrom": 0.056, "quench_ps": 14.1, "structure_from_learned_potential": {"lattice_angstrom": [[12.219, 0.0, 0.0], [0.0, 12.219, 0.0], [0.0, 0.0, 35.644]], "sites_fractional": [["In", 0.0196, 0.0383, 0.4338], ["In", 0.2147, 0.2184, 0.4493], ["In", 0.9954, 0.4927, 0.4266], ["In", 0.2605, 0.7864, 0.4323], ["In", 0.4878, 0.9956, 0.4157], ["In", 0.7809, 0.266, 0.4288], ["In", 0.5345, 0.5478, 0.4327], ["In", 0.7379, 0.7661, 0.4122], ["As", 0.1379, 0.3693, 0.3918], ["As", 0.363, 0.1488, 0.3916], ["As", 0.1254, 0.8944, 0.3873], ["As", 0.3711, 0.6298, 0.391], ["As", 0.6296, 0.3848, 0.3924], ["As", 0.8844, 0.1323, 0.3842], ["As", 0.6155, 0.8868, 0.3709], ["As", 0.8802, 0.6299, 0.3837], ["In", 0.0106, 0.2591, 0.3431], ["In", 0.2548, 0.0104, 0.3439], ["In", 0.0104, 0.7595, 0.3436], ["In", 0.2527, 0.4999, 0.3456], ["In", 0.5022, 0.2585, 0.3458], ["In", 0.7618, 0.012, 0.34], ["In", 0.4873, 0.7389, 0.3409], ["In", 0.7509, 0.5006, 0.3431], ["As", 0.125, 0.125, 0.2999], ["As", 0.375, 0.375, 0.2999], ["As", 0.125, 0.625, 0.2999], ["As", 0.375, 0.875, 0.2999], ["As", 0.625, 0.125, 0.2999], ["As", 0.875, 0.375, 0.2999], ["As", 0.625, 0.625, 0.2999], ["As", 0.875, 0.875, 0.2999], ["In", 0.0, 0.0, 0.2571], ["In", 0.25, 0.25, 0.2571], ["In", 0.0, 0.5, 0.2571], ["In", 0.25, 0.75, 0.2571], ["In", 0.5, 0.0, 0.2571], ["In", 0.75, 0.25, 0.2571], ["In", 0.5, 0.5, 0.2571], ["In", 0.75, 0.75, 0.2571], ["As", 0.125, 0.375, 0.2143], ["As", 0.375, 0.125, 0.2143], ["As", 0.125, 0.875, 0.2143], ["As", 0.375, 0.625, 0.2143], ["As", 0.625, 0.375, 0.2143], ["As", 0.875, 0.125, 0.2143], ["As", 0.625, 0.875, 0.2143], ["As", 0.875, 0.625, 0.2143], ["In", 0.0, 0.25, 0.1714], ["In", 0.25, 0.0, 0.1714], ["In", 0.0, 0.75, 0.1714], ["In", 0.25, 0.5, 0.1714], ["In", 0.5, 0.25, 0.1714], ["In", 0.75, 0.0, 0.1714], ["In", 0.5, 0.75, 0.1714], ["In", 0.75, 0.5, 0.1714], ["As", 0.125, 0.125, 0.1286], ["As", 0.375, 0.375, 0.1286], ["As", 0.125, 0.625, 0.1286], ["As", 0.375, 0.875, 0.1286], ["As", 0.625, 0.125, 0.1286], ["As", 0.875, 0.375, 0.1286], ["As", 0.625, 0.625, 0.1286], ["As", 0.875, 0.875, 0.1286], ["In", 0.0021, 0.9946, 0.0829], ["In", 0.2424, 0.258, 0.0869], ["In", 0.9939, 0.5062, 0.0838], ["In", 0.2459, 0.7568, 0.0831], ["In", 0.4934, 0.0031, 0.0855], ["In", 0.7486, 0.2514, 0.0874], ["In", 0.5032, 0.4963, 0.0839], ["In", 0.7522, 0.7473, 0.0853], ["As", 0.1194, 0.3795, 0.0437], ["As", 0.3542, 0.1226, 0.0452], ["As", 0.1221, 0.877, 0.0333], ["As", 0.3729, 0.6226, 0.0406], ["As", 0.6287, 0.3639, 0.0403], ["As", 0.8691, 0.1295, 0.0433], ["As", 0.6265, 0.8761, 0.0442], ["As", 0.8639, 0.6258, 0.037], ["In", 0.9869, 0.255, 0.9989], ["In", 0.2162, 0.045, 0.99], ["In", 0.0017, 0.7314, 0.991], ["In", 0.2189, 0.5237, 0.9974], ["In", 0.4851, 0.2376, 0.0026], ["In", 0.7192, 0.0297, 0.0031], ["In", 0.5002, 0.758, 0.0013], ["In", 0.7645, 0.473, 0.9934], ["O", 0.2617, 0.5729, 0.5287], ["O", 0.9281, 0.2378, 0.739], ["O", 0.7831, 0.3365, 0.6524], ["Nb", 0.5332, 0.8148, 0.4775], ["O", 0.7312, 0.148, 0.4702], ["Nb", 0.5001, 0.0463, 0.5192], ["O", 0.2508, 0.3597, 0.8832], ["O", 0.0391, 0.2001, 0.4584], ["O", 0.6823, 0.5643, 0.8912], ["Nb", 0.0101, 0.8916, 0.6691], ["Sc", 0.9098, 0.4206, 0.5069], ["O", 0.8226, 0.7466, 0.8798], ["O", 0.3973, 0.2716, 0.5637], ["Nb", 0.6957, 0.2194, 0.6418], ["O", 0.7017, 0.0525, 0.5359], ["Nb", 0.554, 0.9337, 0.8693], ["O", 0.558, 0.2681, 0.6322], ["N", 0.3476, 0.1117, 0.9528], ["O", 0.5114, 0.8853, 0.5287], ["O", 0.5774, 0.9869, 0.4715], ["O", 0.7452, 0.8949, 0.591], ["O", 0.1824, 0.4217, 0.9493], ["O", 0.0728, 0.0027, 0.6381], ["O", 0.2227, 0.9786, 0.7828], ["O", 0.4847, 0.8658, 0.6035], ["O", 0.0086, 0.0125, 0.7122], ["O", 0.7873, 0.9234, 0.4354], ["O", 0.8496, 0.8873, 0.6727], ["O", 0.868, 0.3964, 0.453], ["Nb", 0.4434, 0.3333, 0.5178], ["Sc", 0.1251, 0.0427, 0.8287], ["O", 0.7279, 0.1932, 0.5864], ["O", 0.9255, 0.1686, 0.9493], ["Sc", 0.2483, 0.7344, 0.5435], ["N", 0.6056, 0.9189, 0.6869], ["Nb", 0.3732, 0.9668, 0.5981], ["Nb", 0.4535, 0.8763, 0.6847], ["O", 0.8498, 0.2705, 0.5211], ["O", 0.4982, 0.9664, 0.8229], ["O", 0.063, 0.7466, 0.8718], ["O", 0.0955, 0.8251, 0.7038], ["N", 0.09, 0.2415, 0.6026], ["Sc", 0.7351, 0.5765, 0.5749], ["O", 0.8043, 0.5372, 0.5249], ["O", 0.0081, 0.4995, 0.5988], ["Sc", 0.5322, 0.3892, 0.5959], ["O", 0.0235, 0.1466, 0.8624], ["O", 0.3252, 0.7854, 0.8116], ["O", 0.5401, 0.0613, 0.9014], ["N", 0.7905, 0.0209, 0.7396], ["O", 0.0291, 0.377, 0.67], ["O", 0.7137, 0.9417, 0.8801], ["Sc", 0.0178, 0.6663, 0.5901], ["O", 0.1019, 0.7853, 0.7959], ["Sc", 0.8095, 0.7646, 0.629], ["Nb", 0.6461, 0.6923, 0.9067], ["O", 0.5785, 0.7752, 0.8681], ["Sc", 0.1042, 0.8983, 0.7579], ["Nb", 0.0966, 0.0948, 0.5948], ["O", 0.4086, 0.3589, 0.9657], ["O", 0.6729, 0.15, 0.6884], ["O", 0.9541, 0.9741, 0.8993], ["N", 0.4511, 0.7284, 0.6718], ["Nb", 0.0942, 0.3974, 0.6224], ["O", 0.2761, 0.8947, 0.564], ["O", 0.2116, 0.4071, 0.5697], ["O", 0.0032, 0.0133, 0.788], ["O", 0.9899, 0.7843, 0.6306], ["Nb", 0.8204, 0.8908, 0.9149], ["O", 0.7784, 0.0665, 0.6371], ["Nb", 0.4606, 0.0163, 0.9458], ["Nb", 0.298, 0.5357, 0.5897], ["O", 0.1248, 0.1008, 0.538], ["O", 0.6598, 0.4811, 0.6125], ["O", 0.7298, 0.7765, 0.9418], ["O", 0.9134, 0.399, 0.974], ["O", 0.0278, 0.326, 0.9081], ["O", 0.2067, 0.1816, 0.8253], ["Nb", 0.1999, 0.7298, 0.8336], ["O", 0.9653, 0.7936, 0.9363], ["O", 0.1069, 0.9982, 0.9438], ["Sc", 0.3738, 0.9196, 0.7878], ["O", 0.0732, 0.717, 0.5403], ["O", 0.4826, 0.4791, 0.4881], ["O", 0.1666, 0.9246, 0.8664], ["Nb", 0.7492, 0.4949, 0.6692], ["O", 0.1974, 0.8143, 0.4928], ["Sc", 0.0484, 0.5087, 0.8059], ["Sc", 0.2544, 0.5227, 0.8997], ["O", 0.4316, 0.5159, 0.6235], ["N", 0.6134, 0.554, 0.6841], ["O", 0.6168, 0.4894, 0.9627], ["Sc", 0.3564, 0.7575, 0.9249], ["Nb", 0.9397, 0.6472, 0.8812], ["O", 0.0621, 0.3665, 0.8275], ["Nb", 0.1397, 0.2742, 0.8591], ["Nb", 0.7307, 1.0, 0.6901], ["Nb", 0.4738, 0.6019, 0.5277], ["O", 0.8993, 0.553, 0.9216], ["O", 0.5682, 0.0887, 0.9804], ["O", 0.9037, 0.7238, 0.4778], ["O", 0.0731, 0.5846, 0.975], ["Nb", 0.0306, 0.1214, 0.9179], ["O", 0.3552, 0.9631, 0.6508], ["O", 0.1979, 0.6512, 0.5949], ["N", 0.6301, 0.69, 0.4553], ["O", 0.0882, 0.5432, 0.8947], ["O", 0.1805, 0.1716, 0.9039], ["O", 0.2544, 0.0969, 0.5935], ["O", 0.4777, 0.0609, 0.5721], ["Nb", 0.0479, 0.6851, 0.4863], ["O", 0.4403, 0.4812, 0.8989], ["O", 0.0598, 0.3277, 0.523], ["N", 0.2945, 0.3075, 0.4975], ["O", 0.1167, 0.6864, 0.4399], ["O", 0.4262, 0.4661, 0.5556], ["O", 0.9308, 0.5798, 0.8358], ["O", 0.6475, 0.7051, 0.6154], ["N", 0.041, 0.5279, 0.4865], ["Sc", 0.6066, 0.8132, 0.5715], ["O", 0.2855, 0.6826, 0.8809], ["Nb", 0.7882, 0.043, 0.583], ["Nb", 0.5349, 0.6236, 0.6466], ["O", 0.3969, 0.6669, 0.5706], ["Nb", 0.765, 0.9919, 0.4799], ["N", 0.6148, 0.6576, 0.5393], ["O", 0.4157, 0.8803, 0.9721], ["O", 0.327, 0.5864, 0.9504], ["Nb", 0.9249, 0.0827, 0.7483], ["O", 0.7904, 0.9774, 0.9548], ["O", 0.8542, 0.6889, 0.5809], ["O", 0.9365, 0.0598, 0.5737], ["O", 0.8277, 0.6124, 0.6512], ["O", 0.2028, 0.8054, 0.9388], ["O", 0.1868, 0.5859, 0.8198], ["O", 0.9164, 0.0238, 0.4883], ["O", 0.3591, 0.0497, 0.5056], ["O", 0.0326, 0.4658, 0.7518], ["N", 0.4241, 0.8545, 0.4434], ["Sc", 0.6967, 0.2287, 0.5279], ["Sc", 0.754, 0.6845, 0.4989], ["O", 0.4303, 0.8945, 0.9019], ["O", 0.5292, 0.1997, 0.5036], ["O", 0.1822, 0.0431, 0.4597], ["Nb", 0.0225, 0.4568, 0.9352], ["Nb", 0.4698, 0.4986, 0.9468], ["Sc", 0.2564, 0.2701, 0.9395], ["Sc", 0.989, 0.1809, 0.5109], ["Sc", 0.1733, 0.4418, 0.5117], ["Nb", 0.9539, 0.3836, 0.7189], ["O", 0.4049, 0.8939, 0.7334], ["O", 0.5138, 0.6794, 0.9421], ["O", 0.4173, 0.7105, 0.4959], ["O", 0.1346, 0.1958, 0.9737], ["Nb", 0.0959, 0.8687, 0.9104], ["O", 0.2234, 0.4672, 0.6354], ["O", 0.7148, 0.8493, 0.5035], ["N", 0.8264, 0.4581, 0.7145], ["Sc", 0.212, 0.9749, 0.5077], ["Sc", 0.2372, 0.2436, 0.5557], ["O", 0.6007, 0.3536, 0.5448]]}, "structure_after_r2scan": {"lattice_angstrom": [[12.219, 0.0, 0.0], [0.0, 12.219, 0.0], [0.0, 0.0, 35.644]], "sites_fractional": [["In", 0.0217, 0.0279, 0.4344], ["In", 0.2179, 0.2047, 0.4488], ["In", 0.9968, 0.4824, 0.4279], ["In", 0.2655, 0.7745, 0.4325], ["In", 0.4916, 0.9859, 0.416], ["In", 0.7861, 0.2567, 0.4297], ["In", 0.5402, 0.5372, 0.4324], ["In", 0.7418, 0.7547, 0.4129], ["As", 0.14, 0.3618, 0.3923], ["As", 0.3654, 0.1398, 0.392], ["As", 0.127, 0.8851, 0.3884], ["As", 0.3752, 0.6206, 0.3912], ["As", 0.6333, 0.3758, 0.3924], ["As", 0.8877, 0.1244, 0.3846], ["As", 0.6207, 0.8792, 0.3716], ["As", 0.8836, 0.6208, 0.3842], ["In", 0.0089, 0.2569, 0.3437], ["In", 0.2518, 0.0059, 0.3444], ["In", 0.0085, 0.7566, 0.3439], ["In", 0.2505, 0.4968, 0.346], ["In", 0.501, 0.255, 0.3459], ["In", 0.7605, 0.0101, 0.3403], ["In", 0.4866, 0.7372, 0.3415], ["In", 0.7496, 0.4978, 0.3434], ["As", 0.125, 0.125, 0.2999], ["As", 0.375, 0.375, 0.2999], ["As", 0.125, 0.625, 0.2999], ["As", 0.375, 0.875, 0.2999], ["As", 0.625, 0.125, 0.2999], ["As", 0.875, 0.375, 0.2999], ["As", 0.625, 0.625, 0.2999], ["As", 0.875, 0.875, 0.2999], ["In", 0.0, 0.0, 0.2571], ["In", 0.25, 0.25, 0.2571], ["In", 0.0, 0.5, 0.2571], ["In", 0.25, 0.75, 0.2571], ["In", 0.5, 0.0, 0.2571], ["In", 0.75, 0.25, 0.2571], ["In", 0.5, 0.5, 0.2571], ["In", 0.75, 0.75, 0.2571], ["As", 0.125, 0.375, 0.2143], ["As", 0.375, 0.125, 0.2143], ["As", 0.125, 0.875, 0.2143], ["As", 0.375, 0.625, 0.2143], ["As", 0.625, 0.375, 0.2143], ["As", 0.875, 0.125, 0.2143], ["As", 0.625, 0.875, 0.2143], ["As", 0.875, 0.625, 0.2143], ["In", 0.0, 0.25, 0.1714], ["In", 0.25, 0.0, 0.1714], ["In", 0.0, 0.75, 0.1714], ["In", 0.25, 0.5, 0.1714], ["In", 0.5, 0.25, 0.1714], ["In", 0.75, 0.0, 0.1714], ["In", 0.5, 0.75, 0.1714], ["In", 0.75, 0.5, 0.1714], ["As", 0.125, 0.125, 0.1286], ["As", 0.375, 0.375, 0.1286], ["As", 0.125, 0.625, 0.1286], ["As", 0.375, 0.875, 0.1286], ["As", 0.625, 0.125, 0.1286], ["As", 0.875, 0.375, 0.1286], ["As", 0.625, 0.625, 0.1286], ["As", 0.875, 0.875, 0.1286], ["In", 0.0053, 0.9911, 0.0831], ["In", 0.2452, 0.2555, 0.0867], ["In", 0.9979, 0.5018, 0.0837], ["In", 0.2489, 0.7545, 0.0825], ["In", 0.4963, 0.9999, 0.0854], ["In", 0.7498, 0.25, 0.0873], ["In", 0.5042, 0.4953, 0.0835], ["In", 0.7549, 0.7446, 0.0851], ["As", 0.1247, 0.3766, 0.0432], ["As", 0.359, 0.1206, 0.0454], ["As", 0.1263, 0.8749, 0.0332], ["As", 0.3802, 0.6248, 0.0396], ["As", 0.6305, 0.3624, 0.0402], ["As", 0.873, 0.1267, 0.0446], ["As", 0.6294, 0.8732, 0.0442], ["As", 0.8668, 0.6202, 0.0374], ["In", 0.9936, 0.2478, 0.9997], ["In", 0.2268, 0.0401, 0.9897], ["In", 0.0078, 0.7229, 0.9922], ["In", 0.2307, 0.5199, 0.9976], ["In", 0.4888, 0.235, 0.0017], ["In", 0.7229, 0.028, 0.0046], ["In", 0.5145, 0.753, 0.9982], ["In", 0.7698, 0.4683, 0.9932], ["O", 0.2639, 0.5594, 0.5295], ["O", 0.9296, 0.2262, 0.7353], ["O", 0.7721, 0.3205, 0.6535], ["Nb", 0.5372, 0.8016, 0.4773], ["O", 0.7394, 0.1361, 0.4712], ["Nb", 0.5041, 0.0334, 0.5177], ["O", 0.2563, 0.3521, 0.8838], ["O", 0.0438, 0.1883, 0.4592], ["O", 0.6792, 0.5537, 0.8929], ["Nb", 0.0167, 0.874, 0.6691], ["Sc", 0.9155, 0.4077, 0.509], ["O", 0.8223, 0.7312, 0.8826], ["O", 0.4018, 0.258, 0.5623], ["Nb", 0.6888, 0.2009, 0.6421], ["O", 0.7111, 0.0384, 0.5364], ["Nb", 0.557, 0.9243, 0.8694], ["O", 0.5526, 0.2502, 0.6314], ["N", 0.3577, 0.1107, 0.9534], ["O", 0.5127, 0.8726, 0.528], ["O", 0.5853, 0.974, 0.4714], ["O", 0.7546, 0.8839, 0.592], ["O", 0.1911, 0.4171, 0.9504], ["O", 0.0835, 0.9807, 0.6375], ["O", 0.2293, 0.9688, 0.7831], ["O", 0.4968, 0.8556, 0.601], ["O", 0.0116, 0.9982, 0.7113], ["O", 0.7928, 0.9081, 0.4375], ["O", 0.8561, 0.8715, 0.6718], ["O", 0.871, 0.3861, 0.4549], ["Nb", 0.4478, 0.3196, 0.5161], ["Sc", 0.1312, 0.0326, 0.8286], ["O", 0.7272, 0.1771, 0.5871], ["O", 0.9324, 0.1571, 0.9511], ["Sc", 0.2558, 0.7219, 0.543], ["N", 0.6139, 0.893, 0.6859], ["Nb", 0.383, 0.9528, 0.597], ["Nb", 0.4596, 0.8586, 0.6836], ["O", 0.856, 0.2576, 0.5234], ["O", 0.5017, 0.956, 0.8227], ["O", 0.0656, 0.7372, 0.8728], ["O", 0.0996, 0.8102, 0.7048], ["N", 0.0976, 0.2256, 0.6036], ["Sc", 0.7458, 0.5641, 0.5777], ["O", 0.8109, 0.5234, 0.5271], ["O", 0.0115, 0.4844, 0.5938], ["Sc", 0.5306, 0.3718, 0.5945], ["O", 0.0321, 0.1375, 0.8639], ["O", 0.3271, 0.7763, 0.8118], ["O", 0.5494, 0.0526, 0.9012], ["N", 0.7962, 0.0069, 0.7383], ["O", 0.0267, 0.3709, 0.6676], ["O", 0.7172, 0.9252, 0.8839], ["Sc", 0.0219, 0.6533, 0.5886], ["O", 0.1024, 0.7815, 0.7969], ["Sc", 0.8151, 0.7522, 0.6281], ["Nb", 0.6615, 0.6886, 0.9047], ["O", 0.5781, 0.7652, 0.8681], ["Sc", 0.1089, 0.8906, 0.7578], ["Nb", 0.1065, 0.0788, 0.5956], ["O", 0.4145, 0.3577, 0.9655], ["O", 0.6615, 0.1261, 0.6872], ["O", 0.9617, 0.9658, 0.9019], ["N", 0.4513, 0.7136, 0.6675], ["Nb", 0.0952, 0.3848, 0.6202], ["O", 0.283, 0.88, 0.5642], ["O", 0.2166, 0.3923, 0.5697], ["O", 0.0095, 0.0078, 0.7872], ["O", 0.9954, 0.7621, 0.632], ["Nb", 0.8259, 0.8813, 0.9188], ["O", 0.7828, 0.0541, 0.638], ["Nb", 0.4681, 0.0128, 0.9457], ["Nb", 0.3001, 0.5228, 0.5892], ["O", 0.1312, 0.0871, 0.5382], ["O", 0.6544, 0.4685, 0.6117], ["O", 0.7362, 0.7686, 0.9453], ["O", 0.9196, 0.3925, 0.9751], ["O", 0.0384, 0.3144, 0.9113], ["O", 0.2117, 0.1727, 0.8254], ["Nb", 0.2012, 0.723, 0.8338], ["O", 0.9711, 0.7835, 0.9372], ["O", 0.1186, 0.9911, 0.9442], ["Sc", 0.38, 0.907, 0.7866], ["O", 0.0807, 0.7086, 0.54], ["O", 0.4918, 0.4656, 0.4878], ["O", 0.1703, 0.912, 0.8661], ["Nb", 0.7486, 0.48, 0.6674], ["O", 0.2055, 0.8004, 0.4925], ["Sc", 0.0501, 0.4977, 0.8062], ["Sc", 0.261, 0.5152, 0.8996], ["O", 0.4315, 0.4994, 0.6227], ["N", 0.6168, 0.5471, 0.6822], ["O", 0.6228, 0.4816, 0.9631], ["Sc", 0.3616, 0.7501, 0.9242], ["Nb", 0.946, 0.6353, 0.8827], ["O", 0.0669, 0.359, 0.8298], ["Nb", 0.1463, 0.2636, 0.8599], ["Nb", 0.7335, 0.9824, 0.6894], ["Nb", 0.4833, 0.5867, 0.5279], ["O", 0.9048, 0.5443, 0.9236], ["O", 0.574, 0.087, 0.9808], ["O", 0.9094, 0.7118, 0.4783], ["O", 0.0806, 0.5768, 0.9762], ["Nb", 0.0398, 0.1158, 0.9197], ["O", 0.3673, 0.9501, 0.6498], ["O", 0.2039, 0.6405, 0.5947], ["N", 0.6358, 0.6773, 0.4556], ["O", 0.0916, 0.5346, 0.896], ["O", 0.1913, 0.1625, 0.9041], ["O", 0.2637, 0.0832, 0.5928], ["O", 0.4844, 0.0501, 0.5704], ["Nb", 0.054, 0.6737, 0.4864], ["O", 0.4453, 0.4757, 0.8977], ["O", 0.0675, 0.3132, 0.5238], ["N", 0.2995, 0.2943, 0.4967], ["O", 0.1225, 0.6729, 0.44], ["O", 0.4294, 0.4515, 0.5542], ["O", 0.9336, 0.5673, 0.8376], ["O", 0.6526, 0.6945, 0.6137], ["N", 0.0457, 0.5161, 0.4876], ["Sc", 0.6199, 0.8028, 0.5683], ["O", 0.2872, 0.675, 0.8807], ["Nb", 0.7961, 0.0311, 0.5837], ["Nb", 0.5383, 0.6092, 0.6431], ["O", 0.4043, 0.6507, 0.5707], ["Nb", 0.7704, 0.98, 0.4811], ["N", 0.6225, 0.6422, 0.5401], ["O", 0.4252, 0.8775, 0.9719], ["O", 0.3353, 0.5821, 0.9496], ["Nb", 0.9292, 0.0725, 0.7468], ["O", 0.7988, 0.9712, 0.9576], ["O", 0.8603, 0.6863, 0.5782], ["O", 0.9441, 0.0489, 0.5748], ["O", 0.8272, 0.5863, 0.6416], ["O", 0.2088, 0.7981, 0.9393], ["O", 0.1857, 0.5795, 0.8197], ["O", 0.922, 0.0109, 0.4893], ["O", 0.3635, 0.0368, 0.5042], ["O", 0.0346, 0.45, 0.7521], ["N", 0.4291, 0.8437, 0.4437], ["Sc", 0.7019, 0.2153, 0.5282], ["Sc", 0.7606, 0.6697, 0.5001], ["O", 0.4332, 0.8891, 0.9013], ["O", 0.5342, 0.1866, 0.5024], ["O", 0.1853, 0.0294, 0.4598], ["Nb", 0.0305, 0.4484, 0.9374], ["Nb", 0.4788, 0.4954, 0.9452], ["Sc", 0.2631, 0.2651, 0.9392], ["Sc", 0.9943, 0.1676, 0.5119], ["Sc", 0.1781, 0.4284, 0.5114], ["Nb", 0.9576, 0.3737, 0.7172], ["O", 0.4084, 0.8742, 0.7319], ["O", 0.5241, 0.6753, 0.9418], ["O", 0.4254, 0.6955, 0.4961], ["O", 0.1392, 0.188, 0.973], ["Nb", 0.1, 0.8614, 0.9111], ["O", 0.2204, 0.4567, 0.6346], ["O", 0.7167, 0.8343, 0.5062], ["N", 0.8316, 0.4522, 0.7121], ["Sc", 0.2165, 0.9621, 0.5074], ["Sc", 0.2419, 0.2299, 0.555], ["O", 0.6048, 0.3385, 0.5447]]}, "definitions": "The barrier for holes is the channel's valence edge less the insulator's, and that for electrons is the insulator's conduction edge less the channel's. By our own rule, the glass's valence edge passes over one filled level for every 20 anions, which in oxides usually puts it 0.2 to 0.7 eV under the highest, and with nitrogen can put it further. Its conduction edge passes over up to as many empty levels that are spread over fewer than ten atoms.", "run_times": ["r²SCAN and HSE06 on the channel's crystal in our DFT code (8 atoms): 52 s on 16 vCPUs (AMD EPYC).", "melt, quench and vibrations of the glass with PET-MAD, 6 runs (105 atoms): 1,361 to 3,015 s each on 4 vCPUs (AMD EPYC, Intel Xeon).", "r²SCAN relaxation of the glass in our DFT code, 6 runs (105 atoms): 196 to 977 s each on 16 vCPUs (AMD EPYC, Intel Xeon).", "levels of the glass in our DFT code, once with HSE06 and twice with dielectric-dependent PBE0, 6 runs (105 atoms): 303 to 821 s each on 16 vCPUs (AMD EPYC, Intel Xeon).", "melt and quench of the insulator on the channel with PET-MAD, 10 runs (249 atoms): 720 to 1,982 s each on 16 vCPUs (AMD EPYC, Intel Xeon).", "r²SCAN relaxation of the stack in our DFT code, 10 runs (249 atoms): 350 to 1,482 s each on 16 vCPUs (AMD EPYC, Intel Xeon)."]}